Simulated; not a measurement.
{"formula": "NbCr2P", "space_group": "Cmcm", "property": "magnetic moments under pressure", "method": {"name": "r²SCAN, from cells of slightly less and more volume with the shape and atoms relaxed, at 0 K", "program": "dft", "known_error": "In our tests of r²SCAN on three strongly magnetic metals, the net moment's fall with pressure was within 12% of the measured one in two of them, but three times too small in YFe₂, and in 29 crystals whose d ln m/d ln V was 1 or more, another meta-GGA found no magnetic order in half, and typically differed by a factor of two in the rest."}, "notes": ["r²SCAN can give V, Cr or Mn moments that are too large, or that the real metal lacks, and may then make it far too soft. In one test, on ten metals in which a third or more of the atoms were of those elements and had at least 1 μB, three bulk moduli were 24 to 43% below the measured ones, and the rest within 18%.", "The remaining notes are on the crystal's structure and ground state.", "r²SCAN puts the magnetic metals Cr, Fe and Co too low in energy beside many of their compounds, so one that has been made can seem unstable, most of all where that element is among its competing phases.", "r²SCAN can give a metal moments that are too large, or that the real one lacks, and can choose the wrong order."], "values": {"log_moment_slope_with_log_volume": 2.24, "hydrostatic_bulk_modulus_GPa": 149}, "structure": {"cell": {"a": 3.525, "b": 9.002, "c": 6.99}, "sites": [["Nb", "4c", 0, 0.0539, 0.25], ["Cr", "8f", 0, 0.3585, 0.0557], ["P", "4c", 0, 0.7643, 0.25]], "relaxed_in": "r²SCAN", "starting_structure": "a calculated one from the Alexandria database"}, "ground_state": {"method": "r²SCAN", "program": "dft", "energy_above_hull_meV_per_atom": 162, "magnetic_order": "antiferromagnetic"}, "notes_on_the_results": {"notes": ["With 2% less and more volume (steps of 0.02 in ln V), and the shape and atoms relaxed, in the same magnetic order, the pressure changes by +3.11 and −2.84 GPa, which is a bulk modulus of 149 GPa. Each 1% of volume changes a by 0.35%, b by 0.28% and c by 0.37%.", "The integral of the spin density's size, which is 1.36 μB per atom, changes by −4.60% when squeezed and by +4.36% when stretched, so d ln m/d ln V is 2.24."]}, "run_times": {"this_property": ["r²SCAN relaxation in a fixed cell, 8 runs (8 atoms, 800 k-points, spin-polarised): from 18 s (2 steps) to 68 s (4 steps) on 16 vCPUs, summing to 5.2 min."]}}